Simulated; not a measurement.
{"material": "amorphous Zn₅₂Al₂₅Ge₁₅In₈ oxide", "nominal_atomic_percent": {"Al": 10.8, "Ge": 6.48, "In": 3.46, "O": 56.8, "Zn": 22.46}, "how_its_cells_were_made": "The learned potential PET-MAD-S 1.6 cooled 6 melts of about 99 atoms (starting temperature 3100 to 3600 K) at 67 to 79 K/ps, with its pressure corrected to DFT's, to 45% of their starting temperature, and then to 300 K in a few ps. VASP, in r²SCAN+rVV10 without spin, then relaxed each glass's atoms and volume at 0 K. Springs kept the hot anions from pairing. So fast a quench leaves more disorder than a real glass has, and the composition may really crystallise or unmix.", "cell": "Number 6 of 6. One cell's values scatter about the glass's.", "atoms_in_the_cell": {"Al": 11, "Ge": 7, "In": 3, "O": 57, "Zn": 22}, "structure": {"method": "A learned potential's quench, last relaxed in r²SCAN+rVV10 by our DFT code.", "cubic_cell_side_angstrom": 10.674, "positions_angstrom": {"Al": [[9.85, 4.45, 3.59], [1.95, 4.13, 4.34], [3.68, 5.42, 8.52], [0.21, 8.82, 1.89], [3.3, 8.93, 2.64], [8.33, 6.11, 7.93], [6.16, 1.38, 5.82], [7.46, 4.89, 10.59], [2.54, 2.58, 9.56], [7.77, 8.73, 9.36], [10.08, 1.21, 1.76]], "Ge": [[3.13, 8.18, 9.09], [8.43, 3.54, 6.08], [10.65, 3.89, 0.23], [1.91, 0.6, 7.42], [7.02, 8.74, 6.46], [1.94, 6.65, 6.4], [5.25, 2.52, 0.42]], "In": [[0.57, 4.02, 7.53], [0.03, 6.88, 9.71], [9.44, 7.16, 4.8]], "O": [[5.06, 1.29, 4.45], [7.46, 2.4, 5.14], [6.48, 8.6, 8.14], [9.11, 7.82, 8.59], [1.57, 8.35, 9.87], [0.28, 10.45, 1.16], [1.83, 8.14, 2.09], [7.65, 4.37, 7.39], [0.53, 10.38, 8.09], [3.91, 10.37, 1.86], [6.42, 10.5, 6.52], [8.44, 4.0, 2.68], [0.89, 3.26, 9.52], [6.97, 10.08, 3.24], [2.66, 4.99, 3.0], [3.51, 2.41, 0.44], [2.04, 2.39, 7.44], [1.25, 0.48, 5.64], [8.48, 10.32, 9.09], [6.82, 5.91, 1.19], [10.27, 8.96, 3.57], [5.59, 5.01, 4.2], [2.02, 5.86, 8.06], [1.43, 4.99, 5.81], [5.7, 8.12, 5.43], [7.03, 8.54, 0.24], [2.39, 0.79, 9.38], [7.81, 7.21, 3.42], [5.68, 1.0, 10.25], [9.04, 4.87, 5.13], [0.79, 5.45, 0.42], [9.59, 1.1, 3.49], [0.45, 3.33, 3.99], [3.18, 2.97, 4.87], [8.44, 1.32, 1.17], [4.07, 6.73, 9.65], [3.68, 3.75, 8.92], [6.19, 3.7, 10.2], [10.5, 6.03, 3.3], [9.91, 7.84, 0.82], [10.01, 5.55, 8.17], [0.54, 7.69, 5.96], [3.23, 6.9, 5.23], [5.43, 2.23, 7.17], [0.27, 2.67, 1.4], [2.87, 8.12, 7.36], [8.67, 9.24, 5.84], [7.71, 6.9, 6.41], [4.8, 5.15, 7.18], [3.52, 0.05, 6.86], [4.59, 7.73, 2.65], [5.77, 2.45, 2.13], [4.25, 9.44, 9.49], [9.85, 2.65, 6.62], [7.21, 6.05, 9.3], [2.93, 9.61, 4.26], [9.02, 4.2, 10.47]], "Zn": [[7.79, 2.22, 2.78], [1.06, 9.3, 4.87], [5.88, 6.08, 5.89], [3.78, 0.18, 0.06], [3.19, 0.85, 4.9], [1.39, 6.19, 2.15], [4.04, 6.15, 3.59], [8.14, 7.52, 1.5], [5.17, 10.48, 8.08], [5.99, 3.76, 8.22], [0.84, 10.29, 10.01], [3.88, 8.76, 5.78], [10.63, 1.75, 4.99], [5.79, 7.11, 10.52], [9.58, 9.62, 7.56], [7.58, 0.63, 10.38], [3.77, 3.19, 6.76], [4.87, 3.23, 3.83], [8.7, 10.12, 3.96], [6.21, 8.35, 3.44], [7.1, 5.35, 3.05], [5.47, 0.42, 2.71]]}}, "density": {"method": "The volume that VASP's r²SCAN+rVV10 gave after the learned potential's quench.", "known_error": "It was 4% from the measured density (root mean square) in 45 oxide glasses and dense films.", "g_per_cm3": 4.78}, "thermal_conductivity": {"method": "Calculated by the harmonic theory of Allen and Feldman, in r²SCAN+rVV10 without spin, by our plane-wave PAW DFT code. That relaxed the cell's atoms again at its volume, to 0.003 eV/Å, and found its force constants by perturbation theory, at 500 eV and Γ. They were interpolated to 4×4×4 wavevectors, with the long-ranged forces of the Born charges. A mode's diffusivity sums its couplings to the others by the heat flux, and we gave that sum's delta function a Gaussian's standard deviation of 1.1 meV, which is four spacings of the lower half of the modes. The modes have Bose–Einstein statistics, and the structure is frozen at every temperature. Anharmonicity, the long free paths of sound waves, any electrons' heat and a film's interfaces are left out.", "known_error": "It usually reads low, and it failed its check on films. For about 55 bulk oxide glasses at room temperature, it gave a median 0.8 of the measured value, and 0.65 to 1.1 for eight in ten. About a quarter of those were measured as diffusivities, which we multiplied by our own heat capacities. For 19 oxide and nitride films the median was 0.8 too, but that range was 0.5 to 1.6, and it predicted the changes between one laboratory's films no better than assuming none. In–Zn and In–Ga–Zn oxides read 0.45 to 0.75, and no oxide of Hf or Zr could be checked. Other temperatures are nearly unchecked, and the cold values can be much lower still, as Si₃N₄'s was at 100 K.", "at_300_k_w_per_m_k": 0.732, "along_x_y_and_z_at_300_k_w_per_m_k": [0.738, 0.797, 0.661], "by_temperature_w_per_m_k": {"100 K": 0.418, "150 K": 0.544, "200 K": 0.629, "250 K": 0.689, "300 K": 0.732, "400 K": 0.788, "500 K": 0.819, "600 K": 0.838}}, "dielectric_response": {"method": "Perturbation theory in r²SCAN+rVV10 by our DFT code, on a shifted 2×2×2 mesh, with the ions' part from the harmonic modes at Γ. One soft mode can dominate that part in a cell.", "known_error": "These weren't themselves checked against measurements. In 356 oxide cells both constants were a median 2% above those of a method in VASP, whose static constant erred by about 25% against measured oxides. That one was 1.6 to 1.8 times too high for five of nine films with much La or Zr, and only 0.4 to 0.6 of the four highest measured constants, those of Nb₂O₅, SrTa₂O₆, LaLuO₃ and a bismuth borate.", "electronic_dielectric_constant": 3.45, "static_dielectric_constant": 11.7, "mean_born_charges_e": {"Al": 2.67, "Ge": 3.35, "In": 3.3, "O": -1.91, "Zn": 2.1}}, "run_times": ["r²SCAN+rVV10 relaxation, perturbation theory with a field and Allen–Feldman sums in our DFT code (100 atoms): 538 s on 16 vCPUs (AMD EPYC)."]}